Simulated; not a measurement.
{"formula": "Ti2InAl", "space_group": "Pmmn", "property": "altermagnetism and spin splitting", "method": {"name": "r²SCAN", "program": "dft", "known_error": "Its classing of a given order agreed with a second analysis for all 137 antiferromagnets in our tests, so it is as sure as the calculated order and structure."}, "notes": ["The remaining notes are on the crystal's structure and ground state.", "r²SCAN can give a metal moments that are too large, or that the real one lacks, and can choose the wrong order."], "structure": {"origin_choice": 2, "cell": {"a": 4.741, "b": 5.895, "c": 5.096}, "sites": [["Ti", "4e", 0.25, 0.5003, 0.1512], ["In", "2a", 0.25, 0.25, 0.6533], ["Al", "2b", 0.25, 0.75, 0.6715]], "relaxed_in": "r²SCAN", "starting_structure": "a calculated one from the Open Quantum Materials Database"}, "values": {"is_altermagnet": false, "largest_spin_moment_within_a_sphere_μB": 0.8, "best_other_order_less_best_altermagnet_meV_per_magnetic_atom": -6.9}, "ground_state": {"method": "r²SCAN", "program": "dft", "energy_above_hull_meV_per_atom": 62, "magnetic_order": "antiferromagnetic"}, "notes_on_the_results": {"notes": ["In the calculated order, spins are parallel out to 4.08 Å, and opposed in all of the Ti–Ti pairs at 4.27 Å and in none at 4.74 Å. The real crystal's pattern can be another.", "It isn't an altermagnet, since a translation takes one spin's atoms to the other's, which makes the two spins' bands the same at every k-point. Of the orders that were searched, the best altermagnet lies 6.9 meV per Ti higher. That compares the best order of each sort on the structure and k-points of the search's rougher runs, and so leaves out what each gains by relaxing.", "The remaining notes are on the crystal's structure and ground state.", "Another structure of this formula, one from OQMD in space group P4/mmm, lies 62 meV per atom below the crystal."]}}